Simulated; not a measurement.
{"formula": "ZnIn2O4", "space_group": "Fd-3m", "property": "point defect", "of": {"defect": "Zn vacancy"}, "method": {"name": "HSE06 supercell at one k-point, with the atoms held where r²SCAN left them after a search in PBEsol, and corrected for its size", "program": "VASP 6.6.1, with our DFT code for the band gap and the permittivities, and pydefect 0.10.1 for the correction", "known_error": "This sort of defect wasn't checked systematically, but donors' levels deeper than 0.1 eV were 0.3 eV from measured ones on average, and anion vacancies' 0.5 eV; it binds localised holes less deeply than our study in r²SCAN, by up to 2 eV in the widest gaps."}, "notes": ["At a charge of 0 or above, the vacancy's holes can bond the anions around it in many ways. So further starting structures brought those anions together, or moved one towards the empty site. The most promising new structures, if any, were also relaxed in r²SCAN, and count where it finds them clearly lower. A still lower one isn't ruled out.", "Each charge's spin was chosen at a k-point that splits degenerate levels, and in PBEsol unless another came close there, so a higher one may be the true one. Only the nearest neighbours are listed, so longer bonds may be left out.", "The remaining notes are on the crystal's structure and ground state.", "The gap of an oxide of Zn, Cd, In or tetravalent Sn in r²SCAN is often half the real one."], "caution": "Some of these results are doubtful; see the notes after them.", "values": {"host_band_gap_eV": 2.95, "stable_charges": null, "transition_levels": [{"charges": "+4/+2", "above_valence_band_eV": null, "below_conduction_band_eV": null}, {"charges": "+2/+1", "above_valence_band_eV": null, "below_conduction_band_eV": null}, {"charges": "+1/-1", "above_valence_band_eV": null, "below_conduction_band_eV": null}, {"charges": "-1/-2", "above_valence_band_eV": 1.23, "below_conduction_band_eV": 1.72}]}, "structure": {"origin_choice": 2, "cell": {"a": 8.925}, "sites": [["Zn", "8a", 0.125, 0.125, 0.125], ["In", "16d", 0.5, 0.5, 0.5], ["O", "32e", 0.256, 0.256, 0.256]], "relaxed_in": "r²SCAN", "starting_structure": "a calculated one from the Materials Project"}, "ground_state": {"method": "r²SCAN", "program": "our DFT code", "energy_above_hull_meV_per_atom": 33, "magnetic_order": "none"}, "notes_on_the_results": {"notes": ["Charges from +4 to −2 were calculated, in a supercell of 84 atoms whose images lie 10.9 Å apart. There, at one mean-value k-point, away from Γ, VASP relaxed 30 defect structures with PBEsol, and then, with r²SCAN, the best at each charge that the defect held. A relaxation stops, often at its first step in the second functional, once it is predicted to gain under 4 meV more in the first or 8 meV in the second, and that gain is counted. One that runs out of steps may have up to 50 meV left. The size correction (after Kumagai and Oba) uses a static permittivity of 10.5.", "VASP then ran HSE06 on seven of the defect's structures and on the perfect cell, with the atoms held. Those are the states that were stable in r²SCAN or might become so, and the hybrid hasn't tested any other charge. The valence-band top is the perfect cell's highest level, moved by r²SCAN's step from its k-point to the true top, and the gap of 3.0 eV is HSE06's by our DFT code.", "As the Fermi level rises through the gap, the defect's charge seems to go from +4 to +2, then +1, then −1, then −2. (+4/+2) isn't settled, and came out 0.57 eV above the valence-band top and 2.39 eV below the conduction-band bottom. It takes more than one electron at once, but there the charge +3 lies 0.00 eV higher, so near that a negative U isn't shown. (+2/+1) isn't settled, and came out 1.13 eV above the valence-band top and 1.83 eV below the conduction-band bottom. (+1/−1) isn't settled: at a charge of 0, a further hole may well be held like the one before it, but this method can't show by how much. Whatever that state's energy, the charges +1 and −1 cross 1.21 eV above the valence-band top and 1.74 eV below the conduction-band bottom, so the acceptor level is at least that deep. The charge of +1 may not be stable at all, since the state at a charge of 0 may lie lower. (−1/−2) lies 1.23 eV above the valence-band top and 1.72 eV below the conduction-band bottom.", "Counting from the valence-band top, the study from r²SCAN's energies, in the same gap, has (+4/+2) at 0.38 eV; (+2/−1) unsettled at 1.10 eV; (−1/−2) at 1.51 eV. That study's energy at a charge of −1 isn't plain r²SCAN's, whose self-interaction tends to spread a carrier. The trapped hole's energy is taken from its orbital, as calculated in the same structure without that carrier. Not all of that study's levels are settled.", "At a charge of −2, its 4 nearest O (at first 2.02 Å away) move about 0.2 Å outwards. At a charge of −1, with one unpaired electron and 72% of the atoms' spin on one O, its 4 nearest O (at first 2.02 Å away) move about 0.2 Å outwards. At a charge of +1, with one unpaired electron and 77% of the atoms' spin on one O, one O atom nearby moves 2.4 Å, into the empty site, and then has 1 O at 1.41 Å. At a charge of +2, with two unpaired electrons and 81% of the atoms' spin on two O, one O atom nearby moves 2.1 Å, into the empty site, and then has 1 O at 1.28 Å. At a charge of +4, one O atom nearby moves 1.9 Å, into the empty site, and then has 2 O at 1.36 to 1.51 Å, while one other O atom moves 1.9 Å towards the site, and 4 atoms have between them formed 3 O–O bonds of 1.36 to 1.51 Å.", "At a charge of +2, HSE06 leaves a force of 2.5 eV/Å, net of any in the perfect cell, on an atom, so that state might gain up to some tenths of an eV by relaxing. With self-interaction taken out, the study in r²SCAN traps a hole 1.51 eV from the valence-band top, at a charge of −1. Methods can differ by half an eV or more on such a carrier, even on one structure.", "These further numbers aren't settled. By HSE06's own states, at +4, +3, +2, +1, 0, −1 and −2, (0/−1) lies 0.03 eV inside the valence band.", "HSE06 often makes so wide a gap too narrow, by a few tenths of an eV or, in the widest, by over 2 eV, so levels may lie further from one edge or both than is given, and one just inside the true gap may be missed.", "The remaining notes are on the crystal's structure and ground state.", "Learned potentials relaxed some other structures of this formula and put them higher, and DFT didn't calculate them, so one may still be lower."]}, "run_times": {"this_property": ["Our DFT code, r²SCAN single point (14 atoms, 4×4×4 k-mesh): 4 s on 4 vCPUs (Intel Xeon 6975P-C).", "Our DFT code, HSE06 single point (14 atoms, 4×4×4 k-mesh): 18 s on 16 vCPUs (Intel Xeon).", "Our DFT code, r²SCAN single point with band energies (14 atoms, 5×5×5 k-mesh, bands at 4 k-points): 6 s on 4 vCPUs (Intel Xeon 6975P-C).", "Our DFT code, r²SCAN DFPT Γ-point phonons, permittivity and Born charges with their ground state (14 atoms, 5×5×5 k-mesh, further k-points of its own for the field's response): 2.7 min on 4 vCPUs (AMD EPYC).", "pydefect, finite-size charge corrections, 43 runs: 2 to 4 s each on 4 vCPUs, summing to 1.7 min.", "Its runs, timed or not, include those on the perfect crystal, and the semilocal search for the defect's structures."]}}